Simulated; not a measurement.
{"formula": "HfNi9Al2", "space_group": "P4/mmm", "property": "Bader charges", "method": {"name": "r²SCAN, with Bader's analysis of the density", "program": "our DFT code", "known_error": "In our tests on over 100 crystals, our DFT code's and VASP's mean charges of an element differed by 0.01 e in the median, and by about 0.3 e at most, in perchlorates, where our DFT code's match a calculation with all the electrons."}, "notes": ["Sites are numbered by element in the order of the structure's list, and are given only where an element's atoms differ by 0.05 e or more.", "A Bader charge is not an oxidation state: in a salt it's usually smaller, and in an alloy it also counts how the atoms share the space.", "Our own script averages the atoms' charges, and gives any maximum of the density on a bond between two like atoms of a non-metal or metalloid to those atoms.", "Electrons between the atoms, as in an electride, count as an atom's unless the density has a maximum there.", "The values leave out spin–orbit coupling.", "The remaining notes are on the crystal's structure and ground state.", "r²SCAN can give a metal moments that are too large, or that the real one lacks, and can choose the wrong order."], "caution": "The crystal's structure or ground state is in some doubt; see the notes after the results.", "structure": {"cell": {"a": 3.604, "c": 10.624}, "sites": [["Hf", "1a", 0, 0, 0], ["Ni", "1c", 0.5, 0.5, 0], ["Ni", "2e", 0, 0.5, 0.5], ["Ni", "2h", 0.5, 0.5, 0.339], ["Ni", "4i", 0, 0.5, 0.1783], ["Al", "2g", 0, 0, 0.3395]], "relaxed_in": "r²SCAN", "starting_structure": "a calculated one from the Alexandria database"}, "values": {"mean_charges_e": {"Hf": 1.58, "Ni": -0.62, "Al": 2.0}, "charges_of_unlike_sites_e": {"Ni1": -0.56, "Ni2": -0.73, "Ni3": -0.57, "Ni4": -0.61}, "mean_basin_volumes_Å3": {"Hf": 11.7, "Ni": 12.9, "Al": 5.2}}, "ground_state": {"method": "r²SCAN", "program": "our DFT code", "energy_above_hull_meV_per_atom": 8, "magnetic_order": "ferromagnetic", "kind_of_order_is_decided_in_this_method": false}, "notes_on_the_results": {"notes": ["The remaining notes are on the crystal's structure and ground state.", "The magnetic order is undecided, since the lowest states are too close to rank with confidence."]}, "run_times": {"this_property": ["Our DFT code, r²SCAN single point with Bader charges (12 atoms, 784 k-points, spin-polarised): 49 s on 16 vCPUs (AMD EPYC)."]}}